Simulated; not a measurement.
{"formula": "LiF", "space_group": "Fm-3m", "property": "a first look at the phonon spectrum and its stability", "method": {"name": "harmonic phonons in a learned potential, starting from the crystal as relaxed in r²SCAN", "program": "the learned potential PET-MAD", "settings": {"potential": "PET-MAD"}, "run_in": "PET-MAD", "by_quantity": ["standard entropy: PET-MAD, harmonic, on a structure that the potential relaxed and DFT didn't, at 298 K", "heat capacity: PET-MAD, harmonic, at constant volume, on a structure that the potential relaxed and DFT didn't, at 298 K", "highest phonon at Γ without LO–TO splitting: PET-MAD, harmonic, on a structure that the potential relaxed and DFT didn't"], "in_general": "The potential, and not DFT, relaxes the crystal. Force constants come from moving each atom in a supercell. A potential has no electric fields or spins, so the LO–TO splitting is missing. In PET-MAD, 14 of 217 non-magnetic crystals known at room temperature have imaginary modes, and nine in ten of the stable ones' entropies lie within 8% of measured ones (CRC Handbook; Robie and Hemingway, 1995). The potential gives the forces, and no DFT is run. Our own scripts relax the crystal, and find the force constants and frequencies at the calculated wavevectors. phonopy interpolates, and the scripts sum over its modes."}, "notes": ["Harmonic phonons in the learned potential PET-MAD, which learned r²SCAN, from moving each atom in a supercell at least 13 Å across. The potential itself relaxed the crystal, to 8.03 Å³ per atom, and every value here is for that structure, which DFT didn't relax. The potential has no electric fields, so a polar insulator's LO–TO splitting is missing, and the top of its spectrum may be too low.", "Dispersion: every mode's frequency in cm⁻¹ along three lines from Γ, in the reciprocal axes of the conventional cell, up to the wave that doubles the primitive cell. A point with * is interpolated."], "values": {"has_no_imaginary_phonon_by_a_learned_potential": true, "lowest_optical_phonon_at_Γ_(negative_if_imaginary)_by_a_learned_potential_in_cm⁻¹": 306, "highest_phonon_at_Γ_without_the_LO_shift_by_a_learned_potential_in_cm⁻¹": 306, "lowest_phonon_among_the_waves_that_double_the_cell_(negative_if_imaginary)_by_a_learned_potential_in_cm⁻¹": 208, "most_imaginary_phonon_(negative_or_0_if_there_is_none)_by_a_learned_potential_in_cm⁻¹": 0, "top_of_the_phonon_spectrum_by_a_learned_potential_in_cm⁻¹": 644, "mean_phonon_frequency_by_a_learned_potential_in_cm⁻¹": 324, "ratio_of_the_lowest_phonon_gap's_upper_edge_to_its_lower_(1_if_there_is_no_gap)_by_a_learned_potential": 1, "zero-point_energy_by_a_learned_potential_in_meV_per_atom": 60.3, "vibrational_entropy_at_298_K_by_a_learned_potential_in_J/(K·mol_of_atoms)": 17.8, "harmonic_heat_capacity_at_298_K_by_a_learned_potential_in_J/(K·mol_of_atoms)": 20.2}, "structure": {"cell": {"a": 3.99}, "sites": [["Li", "4a", 0, 0, 0], ["F", "4b", 0.5, 0.5, 0.5]], "relaxed_in": "r²SCAN", "starting_structure": "a measured one from the Crystallography Open Database"}, "notes_on_the_results": {"notes": ["Stability: no mode is imaginary at the wavevectors that were calculated, and the interpolation finds none between them, though it can miss a weak instability to a uniform strain.", "At Γ the optical modes are at 306 (×3) cm⁻¹. The whole spectrum's top is 644 cm⁻¹.", "On the zone's boundary, where a wave doubles the cell, the lowest mode at each point is 208 cm⁻¹ at L and 251 cm⁻¹ at X. The softest has 100% of its kinetic energy on F, and moves the atoms mostly across the wavevector. F moves furthest.", "The spectrum has no gap wider than 6 cm⁻¹.", "The mean frequency is 324 cm⁻¹. By element it is 377 for Li and 272 for F. At 298 K the root-mean-square displacement along one axis is 0.109 Å for Li and 0.089 Å for F.", "The zero-point energy is 60.3 meV per atom, and the vibrational free energy, with it, is 39 meV per atom at 298 K, −44 at 600 K and −209 at 1000 K. At 298 K the entropy is 17.8 and the heat capacity at constant volume 20.2 J/(K·mol of atoms), which is 81% of 3R. These leave out anharmonicity, thermal expansion and any part of the electrons or spins.", "Along (ζ, 0, 0), ζ = 0: 0 (×3), 306 (×3); ζ = 1/4*: 113 (×2), 131, 329 (×2), 522; ζ = 1/2: 179 (×2), 254, 321 (×2), 549; ζ = 3/4*: 232 (×2), 327 (×2), 332, 486; ζ = 1: 251 (×2), 338 (×2), 352, 463.", "Along (ζ, ζ, 0), ζ = 0: as above; ζ = 1/4: 111, 141, 202, 301, 316, 629; ζ = 1/2: 201, 269, 297, 316, 352, 541; ζ = 3/4: 243, 310, 320, 334, 412, 425; ζ = 1: 251 (×2), 338 (×2), 352, 463.", "Along (ζ, ζ, ζ), ζ = 0: as above; ζ = 1/8*: 84 (×2), 134, 314 (×2), 521; ζ = 1/4*: 146 (×2), 239, 314 (×2), 640; ζ = 3/8*: 190 (×2), 300 (×2), 347, 593; ζ = 1/2: 208 (×2), 294 (×2), 378, 595."]}, "run_times": {"this_calculation": ["The learned potential PET-MAD, relaxation, and finite-displacement phonons in a supercell (256 atoms, 12 displacements): 16 s on 4 vCPUs (Intel Xeon).", "phonopy, phonon spectrum and thermal properties from given force constants (2 atoms): 2 s on 4 vCPUs (Intel Xeon).", "phonopy, phonon dispersion from given force constants (2 atoms): 1 s on 4 vCPUs (Intel Xeon).", "Together these used 76 vCPU-seconds."]}}